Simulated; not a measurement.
{"formula": "Sr3W2O9", "space_group": "C2/c", "property": "barrier to an ion's migration", "of": {"ion": "Sr", "charge": 2, "mechanism": "vacancy", "path": "the easiest that leads in all three directions"}, "method": {"name": "r²SCAN in a supercell, on paths from nudged elastic bands in the learned potential PET-MAD", "program": "The DFT code, with UPET 0.3.1 and ASE 3.30 for the paths", "known_error": "For doubly charged ions in crystals without moments we have compared only four barriers with measurements, which plain r²SCAN missed by 0.1 to 0.3 eV, three of them too low; the highest of those barriers is about 2.7 eV."}, "notes": ["The barrier is the least energy, above the lowest form of one isolated vacancy, at which the hops that were found join into one network in three directions. The energy to make the vacancy, its binding to other defects, and zero-point motion are left out.", "The supercell has 84 atoms and repeats every 9.7 Å, with the crystal's lattice held. The vacancy is made by removing Sr²⁺, against a uniform background charge, so no polaron goes with it.", "The potential's own figures come from structures that the learned potential PET-MAD relaxed and DFT didn't. The potential was trained on r²SCAN, and has no notion of charge.", "Within one search, any second potential only recalculates the energies, with no atom moved, and its figures aren't given here.", "An element's sites are numbered in the order in which the structure lists them.", "The search follows a limited number of forms and hops, and can miss a lower path.", "Fixed settings of the search for hops, unless a run says otherwise: BFGS relaxes the defect's forms to 0.015 eV/Å or for 150 steps, whichever comes first. Each hop is first relaxed halfway along, in up to 5 of the roomiest ways past the atoms in between. Only hops that may bear on a barrier, and a few more, get a band, by one of those ways. Another way gets one only if its middle lies below that band's top, so a lower way can be missed. A band starts with 5 to 9 images between its ends, and has springs of 1 eV/Å² and the improved tangent. FIRE moves it to 0.3 eV/Å or for 25 steps, and then, with its top image climbing and looser limits for the others, to 0.04 eV/Å or for 80 steps. A band that passes a resting place is split there. A top image that hasn't settled is then moved on its own, by BFGS. A hop is given up if its ends relax to other places, if over 0.12 eV/Å is left on its top image, or if an atom jumps over 2.2 Å between images. In a larger cell BFGS relaxes each form and saddle to 0.01 eV/Å or for 110 steps, with a saddle kept from moving along its band. Any band still running 120 minutes into the search is stopped, and so is any relaxation at 180 minutes.", "Fixed settings of DFT's correction of a hop: it takes up to 10 quasi-Newton steps, which start from the potential's force constants and move no atom over 0.2 Å. They end once the next is predicted to change the energy by under 0.02 eV, or 0.06 after the last that is allowed, and that change is added. A saddle whose first forces reach 0.15 eV/Å (rms) is also tested by a step off it, if any step is left.", "The values leave out spin–orbit coupling.", "The remaining notes are on the crystal's structure and ground state.", "The measured crystal that matches it was made under high pressure, and may be only metastable at normal pressure.", "In a wide-gap oxide of Ti, V, Nb, Ta, Mo or W, the gap in r²SCAN is typically 0 to 15% below the measured edge of absorption, by our tests."], "caution": "Some of these results are doubtful; see the notes after them.", "values": {"barrier_in_all_three_directions_eV": 3.59, "hops_calculated_in_DFT": [{"between": "Sr2 and Sr1", "length_Å": 4.11, "saddle_above_the_lowest_form_eV": 3.59}, {"between": "Sr2 and Sr1", "length_Å": 4.05, "saddle_above_the_lowest_form_eV": 3.64}], "neighbours_of_the_moving_ion": {"at_the_limiting_saddle": "5 O at 2.29 to 2.54 Å and 3 W at 3.01 to 3.10 Å", "nearest_other_atom_there": "O at 3.16 Å", "nearest_O_there_had_they_not_moved": "1.89 to 3.05 Å", "nearest_O_when_it_is_on_its_lattice_site": "10 at 2.56 to 2.83 Å"}, "by_the_learned_potential_alone": {"barrier_in_all_three_directions_without_size_correction_eV": null, "energies_along_the_limiting_hop_without_size_correction_eV": [0.0, 0.37, 1.37, 2.75, 3.43, 2.85, 1.86, 1.09, 0.82], "limiting_hop_bows_by_Å": 0.2}}, "structure": {"cell": {"a": 9.666, "b": 5.585, "c": 13.778, "beta": 103.15}, "sites": [["Sr", "4e", 0, 0.2405, 0.25], ["Sr", "8f", 0.1036, 0.2517, 0.5629], ["W", "8f", 0.1988, 0.259, 0.844], ["O", "4e", 0, 0.7472, 0.25], ["O", "8f", 0.1163, 0.2061, 0.0906], ["O", "8f", 0.1202, 0.4829, 0.9124], ["O", "8f", 0.158, 0.0075, 0.4061], ["O", "8f", 0.2441, 0.4295, 0.2614]], "relaxed_in": "r²SCAN", "starting_structure": "a measured one from the Crystallography Open Database"}, "ground_state": {"method": "r²SCAN", "program": "dft", "energy_above_hull_meV_per_atom": 17, "magnetic_order": "none"}, "notes_on_the_results": {"notes": ["As the potential relaxes it in this supercell, without DFT, the vacancy is lowest at Sr2. It is 0.81 eV higher at Sr1.", "The path also needs 2 other kinds of hop, with lower saddles, which this calculation left to the potential.", "The barrier isn't corrected for the strain between the defect and its periodic copies, which is often worth 0.1 eV. The potential's correction, from a cell of 252 atoms (15.9 Å), wasn't applied, since its energies shift there against each other by up to 0.39 eV, which is more than strain would explain, so the cell's size may matter more than usual. By a sum over point charges, the charge's interaction with its copies makes the barrier too high by about 0.7 eV divided by the static permittivity, which wasn't calculated.", "On the potential's vacancy and saddle, r²SCAN found forces of 0.14 eV/Å (rms). Relaxing them in r²SCAN moved atoms by up to 0.12 Å. That took 1 step for the vacancy and 1 step for the saddle.", "Of 12 candidate hops, the potential has a finished band for 7. With no correction for the cell's size, it has the limiting hop's top at 3.43 eV. The lowest hops that this calculation left to the potential are one from Sr2 to Sr2, of 3.64 Å, with its top at 0.95 eV; one from Sr2 to Sr2, of 3.65 Å, at 0.99 eV; one from Sr2 to Sr2, of 3.62 Å, at 1.27 eV.", "The easiest path, which crosses the crystal along ⟨110⟩, or along a like direction in a separate row, takes 1.04 eV, by a calculation that rests partly on structures which only the potential relaxed.", "The potential's own barrier has no value, since the top of a hop that may decide the barrier changes from 0.99 to 1.18 eV between supercells of 84 and 252 atoms. Taken as they stand, its energies give 3.43 eV in this supercell. The potential's own barrier is rough, as any over 3 eV is, since a potential learns few cells that are so squeezed."]}, "run_times": {"this_property": ["The learned potential PET-MAD, relaxations and nudged elastic bands for a vacancy's hops, then single points of the smaller cell in PET-OMat (83 atoms, at least 7 paths, minima and saddles relaxed again with 251 atoms): 16 min on 16 vCPUs (AMD EPYC).", "The learned potential PET-MAD, finite-difference Hessian to precondition DFT's steps, 3 runs (83 atoms): 67 s to 2.7 min each on 4 vCPUs, summing to 5.0 min.", "r²SCAN single point, 8 runs (83 atoms, 1 k-point, charged cell): 25 to 33 s each on 4 vCPUs (AMD EPYC), summing to 3.9 min.", "Together these used 4.8 vCPU-hours."]}}